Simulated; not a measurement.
{"formula": "Pd2ZrSn", "space_group": "Fm-3m", "property": "relaxed structure and ground state", "method": {"name": "vdW-DF3-opt2", "program": "VASP 6.6.1", "in_general": "The crystal is relaxed with density functional theory in VASP, a plane-wave PAW code, using vdW-DF3-opt2, a nonlocal van der Waals functional, with spin. DFT starts from a learned potential's guess (PET-MAD or PET-OMat) where that lies near the starting structure, and from the starting structure too where the guess goes far. A few collinear magnetic orders are tried wherever a moment survives, and the relaxation keeps the starting symmetry unless such an order lowers it. All this is at 0 K, for perfectly ordered crystals, without zero-point energy, spin–orbit coupling or a Hubbard U. VASP gives the energies, forces and stresses, and our own optimiser moves the atoms and the cell, with the stress corrected for the finite cutoff."}, "structure": {"cell": {"a": 6.587}, "sites": [["Pd", "8c", 0.25, 0.25, 0.25], ["Zr", "4a", 0, 0, 0], ["Sn", "4b", 0.5, 0.5, 0.5]], "relaxed_in": "vdW-DF3-opt2", "starting_structure": "a calculated one from the Materials Cloud three-dimensional crystals database, as copied in the data set Massive Atomic Diversity", "before_relaxation": {"space_group": "Fm-3m", "cell": {"a": 6.542}, "sites": [["Pd", "8c", 0.25, 0.25, 0.25], ["Zr", "4a", 0, 0, 0], ["Sn", "4b", 0.5, 0.5, 0.5]]}}, "values": {"volume_Å3_per_atom": 17.86, "density_g_per_cm3": 9.82, "formation_energy_eV_per_atom": -0.75, "band_gap_eV": 0.0, "magnetic_order": "none"}, "notes_on_the_results": {"notes": ["Relaxed Pd₂ZrSn: space group Fm-3m, 4 atoms in the primitive cell, 17.86 Å³ per atom, 9.82 g/cm³", "Neighbours: Pd has 4 Sn at 2.85 Å, 4 Zr at 2.85 Å and 6 Pd at 3.29 Å. Zr has 8 Pd at 2.85 Å and 6 Sn at 3.29 Å. Sn has 8 Pd at 2.85 Å and 6 Zr at 3.29 Å.", "Formation energy: −0.750 eV per atom, from fcc Pd (space group Fm-3m, ferromagnetic in vdW-DF3-opt2, unlike the real metal), hcp Zr (space group P6_3/mmc) and white Sn (space group I4_1/amd; vdW-DF3-opt2 puts this form 13 meV per atom lower than grey Sn).", "Magnetism: no moments. No lower state came from starting with parallel spins.", "Band gap (vdW-DF3-opt2): none, so it is a metal. The density of states at the Fermi level, averaged over about 0.1 eV, is 0.44 per eV per atom."]}, "run_times": {"this_calculation": ["VASP, vdW-DF3-opt2 single point, 3 runs (4 atoms, light settings): from 17 s (7×7×7 k-mesh) to 41 s (7×7×7 k-mesh, spin-polarised) on 16 vCPUs (AMD EPYC), summing to 83 s.", "The learned potential PET-OMat, finite-difference Hessian to precondition DFT's relaxation, 2 runs (4 atoms): 11 s each on 4 vCPUs (AMD EPYC).", "VASP, vdW-DF3-opt2 relaxation, 2 runs (4 atoms, 3 steps): 50 s (7×7×7 k-mesh) and 2.8 min (12×12×12 k-mesh) on 16 vCPUs.", "VASP, vdW-DF3-opt2 single point with band energies (4 atoms, 9×9×9 k-mesh, bands at 68 k-points): 58 s on 16 vCPUs (Intel Xeon).", "Together these used 97 vCPU-minutes."]}}